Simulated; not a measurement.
{"formula": "LaIr2AlB", "space_group": "Cmcm", "property": "plasma frequency and Fermi velocity", "method": {"name": "r²SCAN", "program": "The DFT code and BoltzTraP2 26.3.1", "known_error": "In our tests on 28 metals, its plasma frequencies missed the measured ones by 13% in the median and were mostly too high, most of all in the magnets Fe and FeSn, at 1.7 and 2.6 times the measured."}, "notes": ["BoltzTraP2 interpolated the bands from 228 irreducible k-points. The sums over the Fermi surface are at 300 K, without spin–orbit coupling. The plasma frequency is Drude's, unscreened. All electrons are taken to have one mean free path λ, which isn't calculated. Correlations that make electrons heavier are left out."], "structure": {"cell": {"a": 4.179, "b": 11.352, "c": 7.292}, "sites": [["La", "4c", 0, 0.4406, 0.25], ["Ir", "8f", 0, 0.1659, 0.0592], ["Al", "4c", 0, 0.7229, 0.25], ["B", "4a", 0, 0, 0]], "relaxed_in": "r²SCAN", "starting_structure": "a calculated one from the Alexandria database"}, "values": {"plasma_frequency_eV": 3.59, "rms_fermi_velocity_1e5_m_per_s": 4.09, "resistivity_times_mean_free_path_1e-16_ohm_m2": 16.6, "lowest_plasma_frequency_eV": 2.42, "highest_plasma_frequency_eV": 4.3, "resistivity_times_mean_free_path_along_best_axis_1e-16_ohm_m2": 11.7, "resistivity_times_mean_free_path_along_worst_axis_1e-16_ohm_m2": 33.3}, "ground_state": {"method": "r²SCAN", "program": "dft", "energy_above_hull_meV_per_atom": 80, "magnetic_order": "none"}, "notes_on_the_results": {"notes": ["The plasma frequency is 4.30 eV along c, 3.79 along a and 2.42 along b, with a root mean square of 3.59. On their own k-mesh, these sums have 0.51 states per eV and atom at the Fermi level.", "The resistivity times λ is 11.7 × 10⁻¹⁶ Ω m² along c, 15.4 along a and 33.3 along b, with a harmonic mean of 16.6."]}, "run_times": {"this_property": ["r²SCAN single point with band energies, 3 runs (10 atoms, 300 k-points): from 8 s (bands at 99 k-points) to 17 s (bands at 228 k-points) on 16 vCPUs (AMD EPYC), summing to 40 s.", "BoltzTraP2, band interpolation and Boltzmann transport, 2 runs (10 atoms, 5 bands): 2 s (99 irreducible k-points) and 4 s (228 irreducible k-points) on 4 vCPUs (AMD EPYC).", "Together these used 11 vCPU-minutes."]}}